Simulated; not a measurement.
{"formula": "Yb4Ru7Sb6", "space_group": "Im-3m", "property": "Mössbauer parameters", "of": {"nucleus": "121Sb"}, "method": {"name": "r²SCAN", "program": "dft", "known_error": "In our tests its isomer shifts missed 16 measured ones by 0.5 mm/s on average, and its quadrupole couplings missed 83 measured ones of various elements, three of them Sb's, by 10% in the median."}, "notes": ["The parameters are for atoms at rest. Velocities are for the γ ray of 37.13 keV. The coupling is eQVzz, for the ground level's tabulated quadrupole moment Q of −543 mb (Stone, IAEA, INDC(NDS)-0833, 2021).", "The hyperfine field rests on the calculated magnetic order, leaves out its orbital and dipolar parts, and isn't given as a value. At Sb in Pd₂MnSb it was 15% too large (Phys. Rev. C 13, OSTI 7362589).", "The isomer shift is against InSb, from the density at the nucleus by a straight line that is fitted to the measured shifts of 16 sites. In our tests that line put InSb itself at +0.47 mm/s, and not at zero. How well it ranks similar crystals hasn't been tested.", "Spin–orbit coupling is left out, which can move the gradients at and beside Yb and Sb. In our tests it moved some heavy elements' by next to nothing, and Bi's in Bi₂Se₃ by over half.", "The gradients are those of the magnetic state, whose order, uneven filling of the orbitals or slight distortion can give a site a gradient or an asymmetry that the structure's symmetry forbids.", "The remaining notes are on the crystal's structure and ground state.", "r²SCAN binds trivalent Yb too weakly, by about 0.6 eV for each Yb atom beyond its usual error, and divalent YbCl₂ by 0.4, in our tests against measurement. It also puts Yb's filled 4f levels too high, which narrows the gap of a compound of divalent Yb or closes it.", "r²SCAN can give a metal moments that are too large, or that the real one lacks, and can choose the wrong order."], "caution": "The crystal's structure or ground state is in some doubt; see the notes after the results.", "structure": {"cell": {"a": 8.666}, "sites": [["Yb", "8c", 0.25, 0.25, 0.25], ["Ru", "2a", 0, 0, 0], ["Ru", "12d", 0.25, 0, 0.5], ["Sb", "12e", 0.3131, 0, 0]], "relaxed_in": "r²SCAN", "starting_structure": "a calculated one from the Open Quantum Materials Database"}, "values": {"sites": {"Sb": {"isomer_shift_mm_per_s": 2.1, "quadrupole_coupling_mm_per_s": -0.55, "Vzz_1e21_V_per_m2": 1.26, "asymmetry": 0, "Vzz_axis": "along ⟨100⟩ (towards a neighbouring Ru)", "contact_hyperfine_field_T": null}}}, "ground_state": {"method": "r²SCAN", "program": "dft", "energy_above_hull_meV_per_atom": 28, "magnetic_order": "ferromagnetic"}, "notes_on_the_results": {"notes": ["At Sb the calculation gives a contact hyperfine field of −3.3 T, counted as positive along the crystal's net spin moment.", "By Löwdin's projections, Sb's valence shell holds 1.35 s and 3.36 p electrons, of which the p orbital along the axis of Vzz holds 1.09 electrons, and the two across it 1.13 each on average. These counts move charge from anions to cations, so they compare only between sites with like neighbours, and to about 0.03 electron. In our tests an imbalance of under 0.2 electron followed the gradient poorly. In a few test crystals an s electron was worth about −19 mm/s of shift, and a p electron +1.", "The remaining notes are on the crystal's structure and ground state.", "Spin–orbit coupling takes the ground state's density of states at the Fermi level from 0.88 to 1.29 per eV per atom. So large a change may come from a sharp peak, and is then unreliable."]}, "run_times": {"this_property": ["r²SCAN single point with electric field gradients, 2 runs (17 atoms, spin-polarised): 46 s (7×7×7 k-mesh) and 64 s (9×9×9 k-mesh) on 16 vCPUs (AMD EPYC).", "r²SCAN single point (17 atoms, 256 k-points, spin-polarised): 54 s on 16 vCPUs (AMD EPYC).", "Together these used 44 vCPU-minutes."]}}